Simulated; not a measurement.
{"formula": "CaGe(BO3)2", "space_group": "C2/c", "property": "refractive index and optical absorption", "method": {"name": "r²SCAN by independent particles, moved to HSE06's gap, without excitons, local fields, phonons or spin–orbit coupling", "program": "dft", "known_error": "In our tests on 54 crystals with direct gaps over 1.2 eV, it missed the refractive index measured below the gap by 3% on average, while Abbe numbers were about a quarter too high, and absorption near the edge was often only half the measured."}, "notes": ["The onsets share the error of HSE06's gap. In our tests on 19 crystals other than halides to which it gave over 6 eV, HSE06 missed the measured gap, mostly an edge of absorption, by 0.65 eV on average, and was usually too narrow.", "The remaining notes are on the crystal's structure and ground state.", "The gap in r²SCAN is typically 20 to 30% too narrow, by our tests."], "structure": {"cell": {"a": 7.962, "b": 8.866, "c": 5.937, "beta": 104.16}, "sites": [["Ca", "4e", 0, 0.1079, 0.25], ["Ge", "4e", 0, 0.6887, 0.25], ["B", "8f", 0.2056, 0.407, 0.2016], ["O", "8f", 0.0924, 0.3073, 0.0689], ["O", "8f", 0.1325, 0.1416, 0.6767], ["O", "8f", 0.1787, 0.4426, 0.7253]], "relaxed_in": "r²SCAN", "starting_structure": "a calculated one from the Alexandria database"}, "values": {"refractive_index_at_long_wavelengths": 1.72, "electronic_permittivity": 2.97, "refractive_index_at_589_nm": 1.74, "refractive_index_at_589_nm_by_polarisation": {"at 19° from c": 1.68, "at 33° from a": 1.77, "along b": 1.77}, "birefringence_at_long_wavelengths": 0.081, "birefringence_at_589_nm": 0.084, "abbe_number": 66, "onset_of_direct_absorption_at_1_per_μm_eV": 6.88, "onset_above_band_gap_eV": 0.39, "onset_of_direct_absorption_at_10_per_μm_eV": 7.18, "direct_absorption_at_589_nm_per_μm": 0, "efficiency_of_an_ideal_solar_cell_0.5_μm_thick_by_direct_absorption_percent": 0.0}, "ground_state": {"method": "r²SCAN", "program": "dft", "energy_above_hull_meV_per_atom": 54, "magnetic_order": "none"}, "notes_on_the_results": {"notes": ["Every transition is moved up by 1.24 eV, which makes the least direct gap 6.66 eV, as in HSE06. The band gap in HSE06 is 6.49 eV, and without phonons nothing is absorbed between the two.", "The transition across r²SCAN's least direct gap, at Γ, is forbidden or nearly so: its Kane energy 2|p|²/m is under 0.01 eV. The first transition at that point whose mean Kane energy is 1 eV or more lies 0.59 eV higher.", "Some polarisation reaches 1 per μm at 6.86 eV, and at 7.17 eV all of them do, a spread of 0.31 eV. The first polarisation lies at 26° from a and the last along c, 81° apart.", "Up to 14 eV, the mean ε₂, smoothed by 0.1 eV, has a peak of 3.8 at 10.6 eV."]}, "run_times": {"this_property": ["HSE06 single point with band energies (20 atoms, 36 k-points, bands at 7 k-points): 22 s on 16 vCPUs (AMD EPYC).", "r²SCAN single point with independent-particle optics (20 atoms, 80 k-points, 126 bands, k·p interpolation between the k-points): 1.9 min on 4 vCPUs (Intel Xeon).", "r²SCAN single point with independent-particle optics (20 atoms, 80 k-points, 1 k-point for the optics, 44 empty bands): 29 s on 4 vCPUs (Intel Xeon).", "Together these used 15 vCPU-minutes."]}}